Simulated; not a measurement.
{"formula": "Sr4SeS3", "space_group": "C2/m", "property": "point defect", "of": {"defect": "S vacancy", "site": ["S", "2d", 0, 0.5, 0.5]}, "method": {"name": "DD-RSH-CAM supercell at one k-point, with the atoms held where r²SCAN+rVV10 left them after a search in PBEsol, and corrected for its size", "program": "VASP 6.6.1, with our DFT code for the band gap and the permittivities, and pydefect 0.10.1 for the correction", "known_error": "Seven anion vacancies' levels were 0.2 eV from measured ones on average."}, "notes": ["The remaining notes are on the crystal's structure and ground state.", "The gap in r²SCAN+rVV10 is typically 20 to 30% too narrow, by our tests."], "caution": "Some of these results are doubtful; see the notes after them.", "values": {"host_band_gap_eV": 4.04, "stable_charges": [2, 1, 0], "further_charges_may_be_stable": true, "transition_levels": [{"charges": "+2/+1", "above_valence_band_eV": 2.18, "below_conduction_band_eV": 1.86}, {"charges": "+1/0", "above_valence_band_eV": 3.27, "below_conduction_band_eV": 0.77}]}, "structure": {"cell": {"a": 14.241, "b": 4.293, "c": 7.44, "beta": 100.04}, "sites": [["Sr", "4i", 0.1255, 0, 0.3804], ["Sr", "4i", 0.3714, 0, 0.129], ["Se", "2a", 0, 0, 0], ["S", "2d", 0, 0.5, 0.5], ["S", "4i", 0.2514, 0, 0.7491]], "relaxed_in": "r²SCAN+rVV10", "starting_structure": "a calculated one from the Materials Project"}, "ground_state": {"method": "r²SCAN+rVV10", "program": "our DFT code", "energy_above_hull_meV_per_atom": 5, "magnetic_order": "none"}, "notes_on_the_results": {"notes": ["Charges from +2 to 0 were calculated, in a supercell of 48 atoms whose images lie 11.4 Å apart. There, at one mean-value k-point, away from Γ, VASP relaxed seven defect structures with PBEsol, and then, with r²SCAN+rVV10, the best at each charge that the defect held. A relaxation stops, often at its first step in the second functional, once it is predicted to gain under 4 meV more in the first or 8 meV in the second, and that gain is counted. One that runs out of steps may have up to 50 meV left. The size correction (after Kumagai and Oba) uses a static permittivity of 10.3. Of two sites it is on the one that is lowest at a charge of +2, by 0.15 eV in PBEsol. Its other charges were started only there, and on another site its levels may differ.", "VASP then ran DD-RSH-CAM on three of the defect's structures and on the perfect cell, with the atoms held. Those are the states that were stable in r²SCAN or might become so, and the hybrid hasn't tested any other charge. The valence-band top is the perfect cell's highest level, moved by r²SCAN's step from its k-point to the true top, and the gap of 4.0 eV is DD-RSH-CAM's by our DFT code. DD-RSH-CAM's share of exact exchange falls from 100% at short range to 23% at long range, which is the inverse of the crystal's electronic permittivity, and is half way between at 0.4 Å.", "As the Fermi level rises through the gap, the defect's charge goes from +2 to +1, then 0. (+2/+1) lies 2.18 eV above the valence-band top and 1.86 eV below the conduction-band bottom. (+1/0) lies 3.27 eV above the valence-band top and 0.77 eV below the conduction-band bottom. No negative state was found to be stable in the gap.", "Counting from the valence-band top, the study from r²SCAN+rVV10's energies, in HSE06's gap of 3.3 eV, has (+2/+1) at 1.53 eV; (+1/0) at 2.77 eV. That puts (+2/+1) 1.75 eV and (+1/0) 0.50 eV below HSE06's conduction-band bottom.", "At a charge of +2, its 6 nearest Sr (at first 3.03 Å away) move about 0.25 Å outwards. At a charge of +1, with one unpaired electron and 63% of the atoms' spin on six Sr, its 6 nearest Sr (at first 3.03 Å away) move about 0.1 Å outwards. At a charge of 0, its 6 nearest Sr (at first 3.03 Å away) move by under 0.05 Å on average.", "No run was made at a negative charge, since the search stops where PBEsol shows no level of the defect's own for more electrons, so such a state isn't ruled out."]}, "run_times": {"this_property": ["Our DFT code, r²SCAN DFPT permittivity and Born charges with their ground state (8 atoms, 48 k-points, further k-points of its own for the field's response): 79 s on 4 vCPUs (Intel Xeon Platinum 8488C).", "Our DFT code, RPA@r²SCAN dielectric matrix at one q-point with its ground state (8 atoms, 4 k-points, 934 empty bands, 150 eV screening cutoff): 30 s on 16 vCPUs (Intel Xeon).", "Our DFT code, DD-RSH-CAM single point (8 atoms, 48 k-points): 28 s on 16 vCPUs (AMD EPYC).", "Our DFT code, r²SCAN single point, 2 runs (8 atoms): 8 s (48 k-points) and 12 s (200 k-points) on 4 vCPUs (AMD EPYC).", "Our DFT code, r²SCAN single point with band energies, 3 runs (8 atoms, 48 k-points): from 8 s (bands at 15 k-points) to 19 s (bands at 97 k-points) on 4 vCPUs (AMD EPYC), summing to 37 s.", "Our DFT code, HSE06 single point (8 atoms, 48 k-points): 23 s on 16 vCPUs (AMD EPYC).", "Our DFT code, r²SCAN single point with band energies (8 atoms, 80 k-points, bands at 4 k-points): 8 s on 4 vCPUs (AMD EPYC 9R45).", "Our DFT code, r²SCAN DFPT Γ-point phonons, permittivity and Born charges with their ground state (8 atoms, 48 k-points, further k-points of its own for the field's response): 2.2 min on 4 vCPUs (Intel Xeon Platinum 8488C).", "pydefect, finite-size charge corrections, 9 runs: 1 to 4 s each on 4 vCPUs, summing to 22 s.", "Its runs, timed or not, include those on the perfect crystal, and the semilocal search for the defect's structures."]}}